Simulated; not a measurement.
{"formula": "TaSe2", "space_group": "P-6m2", "property": "a calculation that gave no result", "of": {"calculation": "magnetocrystalline anisotropy", "settings": {"functional": "r2SCAN", "self-consistent": false}}, "method": {"name": "magnetocrystalline anisotropy, for the crystal as relaxed in r²SCAN+rVV10", "program": "dft"}, "notes": ["The remaining notes are on the crystal's structure and ground state.", "The magnetic orders were compared without spin–orbit coupling, which is strong on Ta, and can change which is lowest."], "caution": "The crystal's structure or ground state is in some doubt; see the notes after the results.", "structure": {"cell": {"a": 3.455, "c": 25.866}, "sites": [["Ta", "1a", 0, 0, 0], ["Ta", "1d", "1/3", "2/3", 0.5], ["Ta", "2g", 0, 0, 0.2491], ["Se", "2g", 0, 0, 0.4356], ["Se", "2h", "1/3", "2/3", 0.0644], ["Se", "2i", "2/3", "1/3", 0.1849], ["Se", "2i", "2/3", "1/3", 0.3136]], "relaxed_in": "r²SCAN+rVV10", "starting_structure": "a calculated one from the Materials Project"}, "ground_state": {"method": "r²SCAN+rVV10", "program": "dft", "energy_above_hull_meV_per_atom": 0, "magnetic_order": "ferromagnetic", "kind_of_order_is_decided_in_this_method": false}, "notes_on_the_results": {"notes": ["The anisotropy is not settled, since the spins' response to spin–orbit coupling could not be solved.", "The remaining notes are on the crystal's structure and ground state.", "The magnetic order is undecided, since the lowest states are too close to rank with confidence. DFT often gives a metal weak moments that the real one lacks, so this one's may not be real.", "Spin–orbit coupling takes the ground state's density of states at the Fermi level from 0.45 to 0.61 per eV per atom. So large a change may come from a sharp peak, and is then unreliable.", "Spin–orbit coupling takes the ground state's largest spin moment from 0.41 to 0.27 μB."]}, "run_times": {"this_calculation": ["r²SCAN single point with force-theorem magnetic anisotropy, stopped by an error (12 atoms, 242 k-points, spin-polarised): 78 s on 16 vCPUs (AMD EPYC)."]}}